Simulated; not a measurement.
{"formula": "Na6Be2O5", "space_group": "P4_2/mnm", "property": "electric field gradients and quadrupole couplings", "method": {"name": "r²SCAN", "program": "dft", "known_error": "In our tests on 74 crystals, 83 quadrupole couplings of various elements lay typically 10% from the measured ones, and within 25% four times in five, though small ones can be far off."}, "notes": ["The gradients are for atoms at rest. Vzz is the tensor's principal value of largest size. A coupling is the size of eQVzz/h, for the isotope's tabulated quadrupole moment Q (Stone, IAEA, INDC(NDS)-0833, 2021). A site's number counts its element's sites in the structure's order.", "The remaining notes are on the crystal's structure and ground state.", "The gap in r²SCAN is typically 20 to 30% too narrow, by our tests."], "caution": "Some of these results are doubtful; see the notes after them.", "structure": {"cell": {"a": 5.629, "c": 10.188}, "sites": [["Na", "4d", 0, 0.5, 0.25], ["Na", "4e", 0, 0, 0.2205], ["Na", "4f", 0.3377, 0.3377, 0], ["Be", "4g", 0.1957, 0.8043, 0], ["O", "2a", 0, 0, 0], ["O", "8j", 0.2101, 0.2101, 0.3677]], "relaxed_in": "r²SCAN", "starting_structure": "a guess, made by putting other elements into another crystal's structure, and relaxing or resizing it with learned potentials"}, "values": {"sites": {"Na1": {"Vzz_1e21_V_per_m2": 0.44, "asymmetry": 0.0, "Vzz_axis": "along c", "isotope": "23Na", "quadrupole_coupling_size_MHz": 1.11, "highest_NQR_line_MHz": 0.557}, "Na2": {"Vzz_1e21_V_per_m2": -2.05, "asymmetry": 0.1, "Vzz_axis": "along c (towards a neighbouring O)", "isotope": "23Na", "quadrupole_coupling_size_MHz": 5.16, "highest_NQR_line_MHz": 2.58}, "Na3": {"Vzz_1e21_V_per_m2": -0.57, "asymmetry": 0.2, "Vzz_axis": "at right angles to c", "isotope": "23Na", "quadrupole_coupling_size_MHz": 1.43, "highest_NQR_line_MHz": 0.722}, "Be": {"Vzz_1e21_V_per_m2": 1.25, "asymmetry": 0.28, "isotope": "9Be", "quadrupole_coupling_size_MHz": 1.59, "highest_NQR_line_MHz": 0.807}, "O1": {"Vzz_1e21_V_per_m2": -6.25, "asymmetry": 0.33, "isotope": "17O", "quadrupole_coupling_size_MHz": 3.87, "highest_NQR_line_MHz": 1.14}, "O2": {"Vzz_1e21_V_per_m2": -2.64, "asymmetry": 0.96, "isotope": "17O", "quadrupole_coupling_size_MHz": 1.64, "highest_NQR_line_MHz": 0.435}}}, "ground_state": {"method": "r²SCAN", "program": "dft", "energy_above_hull_meV_per_atom": 0, "magnetic_order": "none"}, "notes_on_the_results": {"notes": ["Where the asymmetry is near 1, Vzz's sign and axis say little."]}, "run_times": {"this_property": ["r²SCAN single point with electric field gradients (26 atoms, 128 k-points): 26 s on 4 vCPUs (Intel Xeon)."]}}